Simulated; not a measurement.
{"formula": "Al4B6O15", "space_group": "R3", "property": "lattice thermal conductivity", "of": {"temperature_K": 600}, "method": {"name": "the phonons' Boltzmann equation with three-phonon, four-phonon and isotope scattering, and wave-like tunnelling between branches, on forces from r²SCAN", "program": "The DFT code, phono3py 4.13 and FourPhonon 1.3, with our own scripts for the force constants", "known_error": "In our test of r²SCAN near 300 K on 44 crystals that are bonded in three dimensions, it lay typically 13% above single crystals' measured values and 50% above polycrystals', and one in ten was off by a factor of 2."}, "notes": ["The crystal is taken as perfectly ordered, and any mixing of its elements on one kind of site, as in a solid solution, would usually lower the conductivity, and greatly if their masses differ widely.", "The conductivity is a mean over directions, for the perfect lattice as it is at 0 K, whether or not that survives to this temperature.", "The force constants were fitted to the forces in 92 randomly displaced supercells, with Born charges found by perturbation theory with r²SCAN.", "The strongest bonds set the cubic forces' share, which says little of a loosely held atom.", "The carriers' medians are weighted by the heat that each mode carries, and that of the free path needn't be the product of the other two. These medians follow whichever modes still carry the heat, so more scattering can raise them.", "The carriers' speed along a direction is only its part that way, and the figures that name no direction are of the mean.", "Branches are counted from the lowest at each wavevector.", "The phonons' mesh has 189 wavevectors, and a listed mode's share of the heat is that of all its equivalent wavevectors together. The modes nearest Γ also stand for the longer waves that the mesh misses, so their shares, and those of the lowest frequencies, depend on the mesh.", "Tunnelling between branches is in the conductivity, and is left out of the shares of the heat and of the medians.", "The grains' walls are taken to scatter every phonon. The values by axis within one grain have the bulk crystal's tunnelling.", "An element's sites are numbered in the order in which the structure lists them.", "Wavevectors q are in the reciprocal axes of the conventional cell. After ≡ comes the shortest equivalent one.", "The remaining notes are on the crystal's structure and ground state.", "The gap in r²SCAN is typically 20 to 30% too narrow, by our tests."], "values": {"conductivity_W_per_m_K": 6.5, "conductivity_by_axis_W_per_m_K": {"a": 4.8, "b": 4.8, "c": 10}, "isotopically_pure_conductivity_W_per_m_K": 6.5, "conductivity_in_100_nm_grains_W_per_m_K": 4.9, "conductivity_by_axis_within_one_100_nm_grain_W_per_m_K": {"a": 3.6, "b": 3.6, "c": 7.6}, "frequency_below_which_heat_is_carried_in_100_nm_grains_cm-1": {"50%": 107, "90%": 280}, "percent_of_heat_by_the_lowest_three_branches_in_100_nm_grains": 80, "lattice_thermal_diffusivity_mm2_per_s": 1.9, "isochoric_heat_capacity_MJ_per_m3_K": 3.41, "heat_carriers": {"median_free_path_nm": 30, "median_speed_km_per_s": 4.7, "median_lifetime_ps": 5.8, "percent_of_heat_capacity_that_carries_half_the_heat": 0.49}, "heat_carriers_along_the_best_direction": {"median_speed_km_per_s": 4.0, "median_lifetime_ps": 5.0, "percent_of_heat_capacity_that_carries_half_the_heat": 0.52}, "heat_carriers_along_the_worst_direction": {"median_speed_km_per_s": 3.4, "median_lifetime_ps": 7.1, "percent_of_heat_capacity_that_carries_half_the_heat": 0.23}, "frequency_below_which_heat_is_carried_cm-1": {"50%": 87, "90%": 228}, "percent_of_heat_by_frequency_cm-1": {"0 to 100": 56, "100 to 150": 27, "150 to 200": 5, "200 to 250": 3, "250 to 300": 2, "300 to 350": 2, "over 350": 5}, "percent_of_heat_by_branch": {"1": 33, "2": 31, "3": 22, "4": 1, "5": 1, "6": 1, "7 to 75": 12}, "modes_that_carry_the_most_heat": [{"branch": 3, "at": "q = (1/3, 0, 0)", "equivalent_wavevectors": 6, "frequency_cm-1": 83, "speed_km_per_s": 7.0, "lifetime_ps": 7.9, "percent_of_heat": 7.5}, {"branch": 2, "at": "q = (1/3, 0, 0)", "equivalent_wavevectors": 6, "frequency_cm-1": 63, "speed_km_per_s": 5.9, "lifetime_ps": 9.6, "percent_of_heat": 6.6}, {"branch": 1, "at": "q = (1/3, 0, 0)", "equivalent_wavevectors": 6, "frequency_cm-1": 50, "speed_km_per_s": 4.6, "lifetime_ps": 14, "percent_of_heat": 5.6}, {"branch": 2, "at": "q = (0, 1/3, 1/7)", "equivalent_wavevectors": 6, "frequency_cm-1": 72, "speed_km_per_s": 5.5, "lifetime_ps": 12, "percent_of_heat": 5.5}, {"branch": 3, "at": "q = (0, 0, 1/7)", "equivalent_wavevectors": 2, "frequency_cm-1": 87, "speed_km_per_s": 11, "lifetime_ps": 8.9, "percent_of_heat": 4.7}, {"branch": 1, "at": "q = (0, 1/3, 1/7)", "equivalent_wavevectors": 6, "frequency_cm-1": 60, "speed_km_per_s": 4.6, "lifetime_ps": 13, "percent_of_heat": 4.2}, {"branch": 2, "at": "q = (1/3, 0, 1/7)", "equivalent_wavevectors": 6, "frequency_cm-1": 74, "speed_km_per_s": 5.2, "lifetime_ps": 8.6, "percent_of_heat": 3.6}, {"branch": 3, "at": "q = (0, 1/3, 1/7)", "equivalent_wavevectors": 6, "frequency_cm-1": 119, "speed_km_per_s": 7.6, "lifetime_ps": 4.0, "percent_of_heat": 3.6}], "heat_capacity_weighted_anharmonic_linewidth_percent_of_frequency": 1.9, "cubic_forces_at_classical_thermal_displacements_percent_of_harmonic": 16, "four_phonon_percent_of_heat_carrying_phonons_scattering": 11, "tunnelling_percent_of_conductivity": 14}, "structure": {"cell": {"a": 11.44, "c": 6.48}, "sites": [["Al", "3a", 0, 0, 0], ["Al", "9b", 0.0243, 0.7675, 0.0578], ["B", "9b", 0.185, 0.0422, 0.3136], ["B", "9b", 0.1968, 0.1356, 0.6579], ["O", "9b", 0.0578, 0.155, 0.1805], ["O", "9b", 0.0702, 0.6844, 0.2594], ["O", "9b", 0.1549, 0.1176, 0.8594], ["O", "9b", 0.1622, 0.0274, 0.5254], ["O", "9b", 0.1748, 0.7979, 0.8999]], "relaxed_in": "r²SCAN", "starting_structure": "a calculated one from the Materials Project"}, "ground_state": {"method": "r²SCAN", "program": "dft", "energy_above_hull_meV_per_atom": 0, "magnetic_order": "none"}, "notes_on_the_results": {"notes": ["The conductivity would be 14% higher without four-phonon scattering, and unchanged in the relaxation-time approximation.", "Our own correction for the longest sound waves, which phono3py's mesh samples poorly, gives 17% of the conductivity.", "Tunnelling isn't calculated again for the mean values without four-phonon scattering, with one isotope of each element and in grains, but is held at 0.89 W/(m K).", "By the fitted force constants, the lowest optical mode at Γ is 172 cm⁻¹, moving the atoms mostly perpendicular to c, with 80% of its kinetic energy on O (65% on O4) and 15% on B; and the lowest mode of the waves that double the cell, at q = (0, 1/2, 1) ≡ (1/2, 1/2, 0), is 82 cm⁻¹, moving the atoms mostly perpendicular to c, with 60% of its kinetic energy on O (16% on O4 and 12% on O2), 25% on Al (18% on Al2) and 15% on B.", "A separate calculation of its harmonic spectrum, by frozen waves, found no imaginary mode at its own wavevectors."]}, "run_times": {"this_property": ["Drawing of randomly displaced supercells: 3 s on 4 vCPUs (AMD EPYC).", "r²SCAN single point, 86 runs: from 8 s (75 atoms, 2×2×2 k-mesh) to 44 s (125 atoms, 9 k-points) on 16 vCPUs, summing to 17 min.", "r²SCAN single point, 10 runs: from 14 s to 28 s (both of those: 100 atoms, 2 k-points) on 4 vCPUs (AMD EPYC), summing to 3.8 min.", "r²SCAN DFPT permittivity and Born charges with their ground state (25 atoms, 54 k-points, further k-points of its own for the field's response): 9 s on 16 vCPUs (AMD EPYC).", "phono3py and FourPhonon, phonon Boltzmann transport with three-phonon scattering and randomly sampled four-phonon processes, after a fit of force constants to given forces (25 atoms, 189 three-phonon q-points): 9.6 min on 16 vCPUs (AMD EPYC).", "Together these used 7.3 vCPU-hours."]}}